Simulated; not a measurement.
{"formula": "Be3Al2Si6O18", "space_group": "P6/mcc", "property": "the thermal expansion, the Grüneisen parameter, and the volume and bulk modulus when warm", "method": {"name": "quasi-harmonic phonons, starting from the crystal as relaxed in r²SCAN", "program": "The DFT code; the learned potential PET-OMAD; the learned potential PET-MAD; the learned potential PET-OMat", "settings": {"functional": "PBEsol", "axes": false}, "run_in": "PBEsol", "by_quantity": ["bulk modulus: PBEsol, Reuss's bound at 300 K, on the crystal relaxed again in that", "Grüneisen parameter: PBEsol, quasi-harmonic to first order, at 300 K, on the crystal relaxed again in that", "heat capacity: PBEsol, quasi-harmonic to first order, at constant pressure, with the electrons' part, if any, at 300 K, on the crystal relaxed again in that", "linear thermal expansion: PBEsol, quasi-harmonic to first order, at 300 K, on the crystal relaxed again in that; a mean over directions", "mean linear thermal expansion: PBEsol, quasi-harmonic to first order, on the crystal relaxed again in that; a mean over directions"], "in_general": "Phonons at a few wavevectors are calculated with the crystal pulled and pushed, after relaxing it in the chosen functional. Grüneisen's relation gives the expansion, at the volume of 0 K. Further anharmonicity and magnetic disorder are left out. For 50 simple crystals at 300 K, PBEsol and r²SCAN were typically 5–10% off measurement, and one time in ten a quarter off (Adachi, 2009; Corruccini and Gniewek, 1961; others). The DFT code gives the forces and stresses. Our own scripts take the compliance and the phonons by finite differences, and sum over the modes. Learned potentials, on structures that they relaxed, usually guide the choice of wavevectors and swelling.", "caveats": ["Learned potentials only chose its wavevectors and screened its stability.", "This first-order formula was chosen here over the full quasi-harmonic one because it matched measured expansions better, and this crystal may have been among those compared."]}, "caution": "Some of these results are doubtful; see the notes after them.", "structure": {"cell": {"a": 9.215, "c": 9.212}, "sites": [["Be", "6f", 0.5, 0, 0.25], ["Al", "4c", "1/3", "2/3", 0.25], ["Si", "12l", 0.1157, 0.3881, 0], ["O", "12l", 0.0738, 0.7633, 0], ["O", "24m", 0.1453, 0.4991, 0.1454]], "relaxed_in": "r²SCAN", "starting_structure": "a measured one from the Crystallography Open Database"}, "values": {"mean_linear_thermal_expansion_at_300_K_by_PBEsol_in_10⁻⁶/K": 0.1, "mean_linear_thermal_expansion_from_300_to_1000_K_by_PBEsol_in_10⁻⁶/K": 1.8, "mean_Grüneisen_parameter_at_300_K_by_PBEsol": 0.03, "thermal_pressure_coefficient_at_300_K_by_PBEsol_in_MPa/K": 0.07, "Reuss_bulk_modulus_at_300_K_by_PBEsol_in_GPa": "172.1 (and 176.0 at 0 K without vibrations)", "heat_capacity_at_constant_pressure_at_300_K_by_PBEsol_in_J/(K·mol_of_atoms)": 15.2, "volume_at_300_K_with_vibrations_by_PBEsol_in_Å³_per_atom": "11.86 (and 11.78 without them)", "mean_linear_thermal_expansion_at_300_K_in_the_full_quasi-harmonic_approximation_by_PBEsol_in_10⁻⁶/K": 0.1, "share_of_the_positive_part_of_the_expansion_at_300_K_that_modes_with_a_negative_Grüneisen_parameter_cancel_by_PBEsol_in_%": 93}, "notes_on_the_results": {"notes": ["Thermal expansion, quasi-harmonic to first order, in the DFT code with PBEsol, after relaxing the crystal again in that method, to 11.78 Å³ per atom. The phonons are frozen waves at one special wavevector, in a supercell of 116 atoms, with the crystal pulled and pushed by up to 0.8%. The wavevectors were chosen by the learned potentials PET-OMAD and PET-MAD, which give −0.3 and 0.5 × 10⁻⁶/K for the mean coefficient, on structures that the potentials relaxed and DFT didn't. Modes with a negative Grüneisen parameter, which the crystal has, can vary much over the zone, and no finer set could be had, so how much is missed by taking so few isn't known.", "At 300 K the mean linear coefficient is 0.1 × 10⁻⁶/K. The mean coefficient is −1.2 at 100 K, −0.8 at 200 K, 0.9 at 400 K, 1.5 at 500 K, 2.1 at 700 K, 2.5 at 1000 K and 2.7 at 1300 K, and averages 1.8 from 300 to 1000 K. The modes and the stiffness are kept as at 0 K, so a real crystal's coefficient usually rises further when hot.", "At 300 K the coefficient is the mean Grüneisen parameter, 0.03, times the heat capacity, 2.12 J/(K cm³), over three times the bulk modulus, 171.8 GPa by Reuss's bound, all at the volume that zero-point motion gives at 0 K. The first two multiply to the thermal pressure coefficient, by which the pressure rises at fixed volume: 0.07 MPa/K. The full quasi-harmonic approximation, which lets the crystal soften as it swells and here, as a simplification, takes each frequency as a straight line in the strain, gives 0.1 × 10⁻⁶/K, and in insulators tends to overshoot.", "The lowest third of the modes, at 226 cm⁻¹ on average and with 73% of their kinetic energy on O, have a Grüneisen parameter of −0.88, and add −1.8 × 10⁻⁶/K to the mean coefficient. For the middle third (478 cm⁻¹, 61% on O) those are 0.78 and 1.2, and for the highest (916 cm⁻¹, 52% on O) 1.31 and 0.8. Each parameter may be off by 0.4 or more.", "Modes with a negative Grüneisen parameter, which stiffen as the crystal swells, take 2.1 × 10⁻⁶/K from the mean coefficient, which is 93% of what the rest adds. They lie at 168 cm⁻¹ on average, with 79% of their kinetic energy on O.", "Zero-point motion changes the static crystal's volume by +0.75%, and warming to 300 K by a further −0.06%, which makes 11.86 Å³ per atom. That takes the bulk modulus from the static crystal's 176.0 GPa to 172.1. The heat capacity at 300 K is 15.2 J/(K·mol of atoms) at constant volume, and 15.2 at constant pressure.", "The calculated modes' frequencies follow, in cm⁻¹ at the volume of 0 K, with each one's Grüneisen parameter under an even pressure in brackets. At L: 2 × 118 (−1.82), 2 × 129 (−1.99), 2 × 129 (−2.02), 2 × 139 (−0.81), 2 × 148 (−1.67), 2 × 160 (−3.27), 2 × 161 (−2.87), 2 × 173 (−1.68), 2 × 178 (−2.35), 2 × 180 (−2.48), 2 × 196 (−0.75), 2 × 199 (−1.13), 2 × 205 (−1.78), 2 × 214 (−1.71), 2 × 215 (−0.89), 2 × 221 (−0.06), 2 × 229 (−0.24), 2 × 232 (0.02), 2 × 248 (0.42), 2 × 257 (−0.26), 2 × 260 (0.77), 2 × 289 (0.33), 2 × 292 (−0.06), 2 × 313 (−0.12), 2 × 319 (0.57), 2 × 329 (0.15), 2 × 334 (0.54), 2 × 338 (0.62), 2 × 344 (0.60), 2 × 354 (0.66), 2 × 364 (0.42), 2 × 366 (0.50), 2 × 376 (0.01), 2 × 376 (0.52), 2 × 382 (0.19), 2 × 383 (0.16), 2 × 401 (0.09), 2 × 407 (0.35), 2 × 420 (0.89), 2 × 431 (0.31), 2 × 434 (0.53), 2 × 463 (0.97), 2 × 465 (0.99), 2 × 472 (1.33), 2 × 486 (1.03), 2 × 495 (1.31), 2 × 505 (1.41), 2 × 510 (1.09), 2 × 526 (0.98), 2 × 528 (1.28), 2 × 541 (1.04), 2 × 570 (1.21), 2 × 575 (1.31), 2 × 578 (1.48), 2 × 594 (0.95), 2 × 619 (0.94), 2 × 627 (0.95), 2 × 630 (0.99), 2 × 657 (0.98), 2 × 658 (1.12), 2 × 682 (1.33), 2 × 692 (1.07), 2 × 712 (1.11), 2 × 724 (1.11), 2 × 740 (1.22), 2 × 764 (1.18), 2 × 781 (1.54), 2 × 807 (1.25), 2 × 809 (1.59), 2 × 868 (1.60), 2 × 885 (1.53), 2 × 886 (1.56), 2 × 909 (1.49), 2 × 920 (1.52), 2 × 932 (1.42), 2 × 982 (1.40), 2 × 984 (1.37), 2 × 995 (1.37), 2 × 1014 (1.32), 2 × 1032 (1.26), 2 × 1048 (1.26), 2 × 1110 (1.58), 2 × 1164 (1.41), 2 × 1186 (1.37), 2 × 1192 (1.37), 2 × 1210 (1.31), 2 × 1220 (1.30).", "In DFT the crystal is stable at the wavevectors that were calculated, near the volume that zero-point motion gives it, and hasn't been tested elsewhere. It is stable throughout the zone in the learned potentials PET-OMAD, PET-MAD and PET-OMat, on structures that the potentials relaxed and DFT didn't. Left out are defects, melting and other changes of phase, and any anharmonicity beyond the modes' shift with strain."], "on_the_method": {"caveats": ["Each parameter may be off by 0.4 or more."]}}, "run_times": {"this_calculation": ["PBEsol single point, 21 runs (58 atoms): from 9 s (3×3×3 k-mesh) to 26 s (4×4×4 k-mesh) on 4 vCPUs, summing to 5.7 min.", "PBEsol single point, 47 runs: from 4 s (58 atoms, 4×4×4 k-mesh) to 65 s (116 atoms, 12 k-points) on 16 vCPUs, summing to 24 min.", "PBEsol relaxation (58 atoms, 3×3×3 k-mesh, 6 steps): 23 s on 16 vCPUs (AMD EPYC).", "The learned potential PET-OMAD, relaxation, and quasi-harmonic phonons in supercells (58-atom unit cell): 6.2 min on 16 vCPUs (AMD EPYC).", "The learned potential PET-MAD, relaxation, and quasi-harmonic phonons in supercells (58-atom unit cell): 8.1 min on 16 vCPUs (AMD EPYC).", "The learned potential PET-OMat, relaxation, and quasi-harmonic phonons in supercells (58-atom unit cell): 6.3 min on 16 vCPUs (AMD EPYC).", "Together these used 12 vCPU-hours."]}}